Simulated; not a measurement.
{"formula": "HoVO4", "space_group": "I4_1/amd", "property": "dielectric response", "method": {"name": "r²SCAN perturbation theory, at 0 K", "program": "our DFT code", "known_error": "In our tests against measurements, in r²SCAN, electronic permittivities under 5, in transition metals' compounds, were typically 10% off (4 crystals), and static ones under 20 were 4% off (85, mostly measured at room temperature); in oxides with 4f in the core, three electronic ones were within 7% and four static ones under 30 were 1 to 22% off."}, "notes": ["The indices and the reflectance, at normal incidence, hold well below the gap and above the vibrations, and the polarisability is by Clausius and Mossotti's relation. A single permittivity is a mean over directions, and the single index and the reflectance follow from the mean electronic permittivity. The principal indices are listed lowest first, and the birefringence is their spread.", "Tensors have x along a and y in the plane of a and b, and a Born tensor is that of the atom at its site's listed position, with a row for each direction of the field.", "The listed frequencies are harmonic, at Γ and transverse, with each degenerate set given once. Stability away from Γ wasn't calculated.", "The remaining notes are on the crystal's structure and ground state.", "Ho is calculated as trivalent, with its 4f electrons held in the core, so their moment and levels are left out. Its PAW file is pslibrary's, regenerated with an added f projector that was set by agreement with VASP.", "The gap in r²SCAN is usually too narrow, but the 4f levels that are left out, above all Pr's and Tb's, can really lie inside a wide gap, and make the real one narrower still."], "caution": "The crystal's structure or ground state is in some doubt; see the notes after the results.", "structure": {"origin_choice": 2, "cell": {"a": 7.09, "c": 6.25}, "sites": [["Ho", "4a", 0, 0.75, 0.125], ["V", "4b", 0, 0.25, 0.375], ["O", "16h", 0, 0.0653, 0.2001]], "relaxed_in": "r²SCAN", "starting_structure": "a measured one from the Crystallography Open Database"}, "values": {"static_permittivity": 11.1, "electronic_permittivity": 4.0, "ionic_permittivity": 7.05, "refractive_index": 2.0, "principal_refractive_indices": [1.935, 1.935, 2.125], "birefringence": 0.19, "reflectance_below_the_gap": 0.111, "electronic_polarisability_Å3_per_formula_unit": 9.38, "static_permittivity_tensor": [[9.17, 0, 0], [0, 9.17, 0], [0, 0, 14.8]], "electronic_permittivity_tensor": [[3.74, 0, 0], [0, 3.74, 0], [0, 0, 4.51]], "born_charges_e": [{"site": "Ho", "mean": 4.39, "tensor": [[4.17, 0, 0], [0, 4.17, 0], [0, 0, 4.82]]}, {"site": "V", "mean": 3.82, "tensor": [[3.38, 0, 0], [0, 3.38, 0], [0, 0, 4.71]]}, {"site": "O", "mean": -2.05, "tensor": [[-0.81, 0, 0], [0, -2.97, -1.17], [0, -1.15, -2.38]]}], "infrared_active_frequencies_cm-1": [180, 205, 255, 313, 454, 797, 826], "permittivity_that_each_adds": [2.17, 2.86, 0.5, 0.0, 0.05, 0.94, 0.52], "other_optical_frequencies_cm-1": [94, 114, 123, 160, 183, 250, 265, 266, 352, 385, 395, 460, 493, 839, 852, 903, 921], "highest_polar_longitudinal_frequency_cm-1": 972}, "measured": ["The measured highest Raman-active phonon that isn't an LO mode is 891 cm⁻¹, the highest Raman-active mode, at room temperature, by Raman scattering (quoted by Barros de Oliveira, thesis, 2012).", "A measured frequency includes anharmonicity, which a harmonic one leaves out, and a mode that the measurement doesn't see can lie higher.", "Measured: static permittivity 13.3 (polycrystal, microwave dielectric measurement)."], "ground_state": {"method": "r²SCAN", "program": "our DFT code", "energy_above_hull_meV_per_atom": 0, "magnetic_order_without_4f_moments": "none"}, "notes_on_the_results": {"notes": ["Of the 7.05 that the ions add to the mean permittivity, 2.86 comes from the vibration at 205 cm⁻¹ (kinetic energy 49% O, 39% Ho and 12% V), 2.17 from that at 180 cm⁻¹ (35% O, 34% Ho and 31% V) and 0.94 from that at 797 cm⁻¹ (68% O and 32% V). The polar vibrations' mean frequency, weighted by what each adds and taken over inverse squares, is 221 cm⁻¹.", "The lowest optical vibration's kinetic energy is 100% O, and the highest one's 100% O.", "The structure's symmetry forbids piezoelectricity.", "The remaining notes are on the crystal's structure and ground state.", "Only estimates put some other structures of this formula higher, so one may still be lower. They rest partly on a stored DFT result in our DFT code's r²SCAN+rVV10, shifted by a fit to the scale of our DFT code's r²SCAN, and partly on structures that a learned potential relaxed, and DFT didn't."]}, "run_times": {"this_property": ["Our DFT code, r²SCAN DFPT Γ-point phonons, permittivity and Born charges with their ground state (12 atoms, 4×4×4 k-mesh): 1.8 min on 16 vCPUs (AMD EPYC)."]}}